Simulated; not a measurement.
{"material": "amorphous Si₅₆Mg₃₈Al₆ oxide", "nominal_atomic_percent": {"Al": 2.32, "Mg": 14.67, "O": 61.39, "Si": 21.62}, "how_its_cells_were_made": "The learned potential PET-MAD-S 1.6 cooled 6 melts of about 101 atoms (starting temperature 3700 to 4100 K) at 82 to 91 K/ps, with its pressure corrected to DFT's, to 45% of their starting temperature, and then to 300 K in a few ps. VASP, in r²SCAN+rVV10 without spin, then relaxed each glass's atoms and volume at 0 K. Springs kept the hot anions from pairing. So fast a quench leaves more disorder than a real glass has, and the composition may really crystallise or unmix.", "cell": "Number 1 of 6. One cell's values scatter about the glass's.", "atoms_in_the_cell": {"Al": 2, "Mg": 15, "O": 62, "Si": 22}, "structure": {"method": "A learned potential's quench, last relaxed in r²SCAN+rVV10 by our DFT code.", "cubic_cell_side_angstrom": 10.873, "positions_angstrom": {"Al": [[6.92, 1.21, 7.18], [6.65, 4.33, 8.1]], "Mg": [[0.55, 7.38, 9.92], [9.59, 9.13, 4.93], [4.36, 9.02, 5.93], [0.89, 2.25, 1.52], [6.76, 5.21, 1.37], [5.77, 7.68, 3.62], [2.36, 10.15, 8.28], [7.19, 8.73, 6.91], [0.44, 0.93, 4.73], [9.55, 4.47, 9.79], [2.78, 1.3, 10.11], [10.1, 2.97, 6.21], [10.17, 6.53, 6.05], [4.35, 6.48, 0.58], [2.06, 4.62, 10.33]], "O": [[10.13, 2.48, 4.35], [9.39, 7.22, 4.41], [3.76, 2.33, 5.97], [5.79, 5.77, 7.8], [7.16, 1.65, 0.26], [8.96, 4.7, 3.74], [10.35, 0.5, 8.6], [1.01, 5.88, 0.45], [9.84, 6.39, 2.01], [6.33, 3.46, 9.51], [7.48, 7.65, 9.15], [4.06, 7.26, 2.41], [3.62, 7.0, 7.14], [8.24, 5.0, 8.27], [2.39, 3.92, 7.45], [9.38, 2.46, 10.27], [5.35, 9.38, 7.68], [1.09, 0.73, 2.73], [2.74, 8.05, 4.58], [3.4, 6.06, 9.78], [9.5, 2.49, 1.9], [7.94, 10.49, 7.62], [4.59, 4.85, 5.71], [10.19, 9.61, 2.31], [2.55, 9.78, 6.38], [8.65, 1.9, 7.1], [1.39, 6.18, 8.21], [0.53, 3.98, 9.2], [2.21, 8.34, 9.03], [0.87, 1.24, 10.71], [1.07, 2.09, 6.14], [8.28, 4.4, 0.42], [0.45, 8.04, 6.15], [5.62, 7.36, 5.63], [6.7, 0.75, 3.3], [7.23, 6.48, 2.91], [6.2, 6.96, 0.43], [8.67, 7.33, 7.02], [0.35, 4.17, 2.46], [2.54, 1.34, 8.18], [10.08, 10.79, 6.0], [9.83, 6.46, 9.4], [9.34, 0.08, 0.19], [7.1, 3.17, 2.15], [10.74, 4.74, 6.66], [2.55, 3.16, 0.77], [6.08, 0.57, 5.82], [5.88, 3.05, 4.41], [6.18, 3.02, 6.95], [4.6, 2.23, 2.36], [5.98, 0.88, 8.82], [3.79, 10.51, 9.62], [4.8, 4.6, 1.07], [7.67, 9.53, 4.91], [8.24, 8.63, 0.71], [4.55, 2.11, 10.69], [1.51, 6.5, 2.94], [10.86, 8.9, 10.79], [0.78, 9.76, 4.34], [6.1, 9.47, 10.29], [2.02, 9.0, 2.2], [5.21, 9.55, 4.18]], "Si": [[0.46, 5.77, 1.94], [10.24, 1.06, 10.14], [8.78, 6.29, 3.28], [2.44, 2.35, 6.94], [9.34, 0.38, 7.33], [9.65, 9.45, 0.72], [5.05, 3.28, 5.75], [8.55, 6.63, 8.46], [4.94, 6.21, 6.54], [5.25, 10.16, 9.09], [9.84, 3.48, 3.16], [0.99, 4.66, 7.82], [1.61, 8.85, 5.48], [6.45, 10.54, 4.52], [6.05, 2.02, 10.05], [4.15, 3.14, 1.1], [2.63, 7.69, 2.98], [7.01, 8.16, 10.63], [6.11, 2.24, 3.03], [0.85, 10.01, 2.69], [2.81, 6.95, 8.55], [8.26, 2.8, 0.8]]}}, "density": {"method": "The volume that VASP's r²SCAN+rVV10 gave after the learned potential's quench.", "known_error": "It was 4% from the measured density (root mean square) in 45 oxide glasses and dense films.", "g_per_cm3": 2.62}, "thermal_conductivity": {"method": "Calculated by the harmonic theory of Allen and Feldman, in r²SCAN+rVV10 without spin, by our plane-wave PAW DFT code. That relaxed the cell's atoms again at its volume, to 0.003 eV/Å, and found its force constants by perturbation theory, at 500 eV and Γ. They were interpolated to 4×4×4 wavevectors, with the long-ranged forces of the Born charges. A mode's diffusivity sums its couplings to the others by the heat flux, and we gave that sum's delta function a Gaussian's standard deviation of 1.4 meV, which is four spacings of the lower half of the modes. The modes have Bose–Einstein statistics, and the structure is frozen at every temperature. Anharmonicity, the long free paths of sound waves, any electrons' heat and a film's interfaces are left out.", "known_error": "It usually reads low, and it failed its check on films. For about 55 bulk oxide glasses at room temperature, it gave a median 0.8 of the measured value, and 0.65 to 1.1 for eight in ten. About a quarter of those were measured as diffusivities, which we multiplied by our own heat capacities. For 19 oxide and nitride films the median was 0.8 too, but that range was 0.5 to 1.6, and it predicted the changes between one laboratory's films no better than assuming none. In–Zn and In–Ga–Zn oxides read 0.45 to 0.75, and no oxide of Hf or Zr could be checked. Other temperatures are nearly unchecked, and the cold values can be much lower still, as Si₃N₄'s was at 100 K.", "at_300_k_w_per_m_k": 1.06, "along_x_y_and_z_at_300_k_w_per_m_k": [1.04, 1.08, 1.06], "by_temperature_w_per_m_k": {"100 K": 0.509, "150 K": 0.73, "200 K": 0.88, "250 K": 0.985, "300 K": 1.06, "400 K": 1.16, "500 K": 1.22, "600 K": 1.26}}, "dielectric_response": {"method": "Perturbation theory in r²SCAN+rVV10 by our DFT code, on a shifted 2×2×2 mesh, with the ions' part from the harmonic modes at Γ. One soft mode can dominate that part in a cell.", "known_error": "These weren't themselves checked against measurements. In 356 oxide cells both constants were a median 2% above those of a method in VASP, whose static constant erred by about 25% against measured oxides. That one was 1.6 to 1.8 times too high for five of nine films with much La or Zr, and only 0.4 to 0.6 of the four highest measured constants, those of Nb₂O₅, SrTa₂O₆, LaLuO₃ and a bismuth borate.", "electronic_dielectric_constant": 2.44, "static_dielectric_constant": 7.07, "mean_born_charges_e": {"Al": 2.67, "Mg": 2.03, "O": -1.67, "Si": 3.07}}, "run_times": ["r²SCAN+rVV10 relaxation, perturbation theory with a field and Allen–Feldman sums in our DFT code (101 atoms): 382 s on 16 vCPUs (AMD EPYC)."]}